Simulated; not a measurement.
{"formula": "SrSnO3", "space_group": "I4/mcm", "property": "point defect", "of": {"defect": "Al on Sn's site"}, "method": {"name": "HSE06 supercell at one k-point, with the atoms held where r²SCAN left them after a search in PBEsol, and corrected for its size", "program": "VASP 6.6.1, with our DFT code for the band gap and the permittivities, and pydefect 0.10.1 for the correction", "known_error": "Only two deep acceptors' levels were checked, which were 0.06 and 0.13 eV deeper than measured; it binds localised holes less deeply than our study in r²SCAN, by up to 2 eV in the widest gaps."}, "notes": ["Charges from +3 to −1 were calculated, in a supercell of 60 atoms whose images lie 9.9 Å apart. There, at one mean-value k-point, away from Γ, VASP relaxed 16 defect structures with PBEsol, and then, with r²SCAN, the best at each charge that the defect held. A relaxation stops, often at its first step in the second functional, once it is predicted to gain under 4 meV more in the first or 8 meV in the second, and that gain is counted. One that runs out of steps may have up to 50 meV left. The size correction (after Kumagai and Oba) uses a static permittivity of 15.2 to 18.8 by axis.", "VASP then ran HSE06 on three of the defect's structures and on the perfect cell, with the atoms held. Those are the states that were stable in r²SCAN or might become so, and the hybrid hasn't tested any other charge. The valence-band top is the perfect cell's highest level, moved by r²SCAN's step from its k-point to the true top, and the gap of 3.5 eV is HSE06's by our DFT code. These values leave out spin–orbit coupling, which hardly changes the ground state's gap.", "Only the nearest neighbours are listed, so longer bonds may be left out.", "The remaining notes are on the crystal's structure and ground state.", "A real form can lie above another if it is made at high pressure or temperature. DFT can also misrank two forms, as r²SCAN puts rutile above anatase, and hcp Co above bcc.", "The gap in r²SCAN is typically 20 to 30% too narrow, by our tests."], "caution": "Some of these results are doubtful; see the notes after them.", "values": {"host_band_gap_eV": 3.48, "stable_charges": [0, -1], "further_charges_may_be_stable": true, "transition_levels": [{"charges": "0/-1", "above_valence_band_eV": 0.78, "below_conduction_band_eV": 2.7}]}, "structure": {"cell": {"a": 5.675, "c": 8.225}, "sites": [["Sr", "4b", 0, 0.5, 0.25], ["Sn", "4c", 0, 0, 0], ["O", "4a", 0, 0, 0.25], ["O", "8h", 0.1979, 0.6979, 0]], "relaxed_in": "r²SCAN", "starting_structure": "a calculated one from the Materials Project"}, "ground_state": {"method": "r²SCAN", "program": "our DFT code", "energy_above_hull_meV_per_atom": 7, "magnetic_order": "none"}, "notes_on_the_results": {"notes": ["As the Fermi level rises through the gap, the defect's charge goes from 0 to −1. (0/−1) lies 0.78 eV above the valence-band top and 2.70 eV below the conduction-band bottom. No positive state was found to be stable in the gap (but no starting structure put a second hole into the first one's distortion).", "Counting from the valence-band top, the study from r²SCAN's energies, in the same gap, has (0/−1) at 1.20 eV. That study's energy at a charge of 0 isn't plain r²SCAN's, whose self-interaction tends to spread a carrier. The trapped hole's energy is taken from its orbital, as calculated in the same structure without that carrier.", "At a charge of −1, it has 6 O at 1.94 to 2.01 Å, where Sn had 6 O at 2.05 Å. At a charge of 0, with one unpaired electron and 61% of the atoms' spin on one O, it has 6 O at 1.88 to 2.02 Å, where Sn had 6 O at 2.05 Å.", "With self-interaction taken out, the study in r²SCAN traps a hole 1.20 eV from the valence-band top, at a charge of 0. Methods can differ by half an eV or more on such a carrier, even on one structure.", "At a charge of +1, r²SCAN's own state would be stable. It is left out, since this method can't put a further hole's energy on the same footing as the trapped first one's, so the defect may well turn positive.", "HSE06 often makes so wide a gap too narrow, by a few tenths of an eV or, in the widest, by over 2 eV, so levels may lie further from one edge or both than is given, and one just inside the true gap may be missed.", "The remaining notes are on the crystal's structure and ground state.", "The crystal lies 7 meV per atom above another structure of this formula, a measured one (COD 9014162) in space group Pnma."]}, "run_times": {"this_property": ["Our DFT code, HSE06 single point with band energies (10 atoms, 75 k-points, bands at 3 k-points): 27 s on 16 vCPUs (AMD EPYC).", "Our DFT code, r²SCAN single point with band energies (10 atoms, 5×5×5 k-mesh, bands at 4 k-points): 6 s on 4 vCPUs (AMD EPYC).", "Our DFT code, r²SCAN DFPT Γ-point phonons, permittivity and Born charges with their ground state (10 atoms, 5×5×5 k-mesh, further k-points of its own for the field's response): 19 s on 16 vCPUs (AMD EPYC).", "pydefect, finite-size charge corrections, 27 runs: 2 to 3 s each on 4 vCPUs, summing to 70 s.", "Its runs, timed or not, include those on the perfect crystal, and the semilocal search for the defect's structures."]}}